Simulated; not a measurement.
{"formula": "In5Np2Cl12", "space_group": "C2/m", "property": "relaxed structure and formation energy", "method": {"name": "r²SCAN+U (U = 1 eV on Np)", "program": "dft", "known_error": "On 18 oxides and halides of Np and Pu in our tests, each left out of the fit of its elements' energies, it missed measured formation enthalpies by 0.04 eV per atom on average, but, partly against estimated enthalpies, it put some halides 0.05 to 0.27 too low."}, "notes": ["A learned potential took the relaxation's first steps, and DFT finished it. No distortion of lower symmetry was looked for, except any that an order of spins or orbitals brings, so the crystal may be unstable against one.", "The values with spin–orbit coupling rest on a further run, with no atom moved and the spins started along c. All the others leave it out.", "The hull is built from a list of measured and predicted phases of these elements, in the same method. Most of those were relaxed by a learned potential and then loosely by DFT, which in a few left the potential's cell as it was.", "The energies of the metals with a U, and of O₂, F₂ and Cl₂, each have a shift that is fitted to measured formation enthalpies.", "In our tests on halides, partly against estimated enthalpies, the method favoured trivalent Np too much, by up to 0.25 eV per atom, which bears on the energy above the hull.", "A label such as In1 counts that element's sites, in the structure's order.", "The formation energy is relative to tetragonal In, Np's fitted energy and Cl₂'s fitted energy.", "Our list of phases has no other structure of this formula, so none was compared.", "The moments on neptunium are the spins alone, without the orbital moment, which opposes the spin and is usually as large or larger. The real moments on neptunium, and their order, may be quite different, or they may vanish.", "Neptunium has no stable isotope, so this crystal is radioactive.", "The formation energy isn't corrected for spin–orbit coupling.", "In our tests on NpO₂ and PuO₂, the gap in r²SCAN+U was 0.9 to 1.4 eV too narrow (against the measured gaps in McCleskey et al., J. Appl. Phys. 113, 013515, 2013).", "r²SCAN+U can choose the wrong magnetic order, or give one to a crystal that really has none."], "caution": "Some of these results are doubtful; see the notes after them.", "structure": {"cell": {"a": 16.235, "b": 9.799, "c": 7.272, "beta": 106.61}, "sites": [["In", "2a", 0, 0, 0], ["In", "4i", 0.2427, 0, 0.502], ["In", "4i", 0.3412, 0, -0.0086], ["Np", "4h", 0, 0.2542, 0.5], ["Cl", "4i", 0.0783, 0, 0.7012], ["Cl", "4i", 0.4856, 0, 0.7163], ["Cl", "8j", 0.0978, 0.1893, 0.2411], ["Cl", "8j", 0.1698, 0.3081, 0.7193]], "relaxed_in": "r²SCAN+U (U = 1 eV on Np)", "before_relaxation": {"source": "a calculated one from the Alexandria database", "space_group": "C2/m", "cell": {"a": 16.056, "b": 9.751, "c": 8.121, "beta": 112.72}, "sites": [["In", "2a", 0, 0, 0], ["In", "4i", 0.26, 0, 0.5169], ["In", "4i", 0.3406, 0, 0.0031], ["Np", "4h", 0, 0.2465, 0.5], ["Cl", "4i", 0.0833, 0, 0.6883], ["Cl", "4i", 0.4809, 0, 0.6783], ["Cl", "8j", 0.1019, 0.1983, 0.304], ["Cl", "8j", 0.1723, 0.3096, 0.7412]]}}, "values": {"formation_energy_eV_per_atom": -1.592, "energy_above_hull_meV_per_atom": 54, "band_gap_eV": 0.46, "gap_is_direct": false, "least_direct_gap_eV": 1.38, "density_g_per_cm3": 4.41, "volume_Å3_per_atom": 29.17, "magnetic_order": "ferromagnetic", "kind_of_order_is_decided_in_this_method": false, "net_moment_μB_per_formula_unit": 7.0, "band_gap_with_spin_orbit_eV": 0.45, "dimensions_of_bonding": 3, "is_polar": false, "nearest_neighbours_Å": {"In–Cl": 2.73, "Np–Cl": 2.81}, "neighbours": {"In1": "6 Cl (4 at 2.73 and 2 at 2.81 Å) [InCl₆ octahedron, angles 79 to 101°]", "In2": "5 Cl (2 at 3.07, 2 at 3.17 and 1 at 3.38 Å) and 1 In at 3.46 Å [3 more Cl at 3.75 to 3.80 Å]", "In3": "3 Cl (2 at 2.87 and 1 at 3.00 Å) and 1 In at 3.46 Å [InCl₃, with angles of 74 and 82°; 1 more Cl at 3.49 Å]", "Np": "8 Cl at 2.81 to 2.98 Å", "Cl1": "2 In at 2.81 and 3.38 Å and 2 Np at 2.98 Å", "Cl2": "2 Np at 2.92 Å and 1 In at 3.00 Å", "Cl3": "2 In at 2.73 and 3.17 Å and 1 Np at 2.86 Å", "Cl4": "1 Np at 2.81 Å and 2 In at 2.87 and 3.07 Å"}, "lowest_mixture_of_other_formulas": [{"formula": "In7Cl9", "space_group": "Pa-3", "share_of_atoms": 0.421, "formation_energy_eV_per_atom": -1.085, "structure_is_from": "the Materials Project"}, {"formula": "NpCl3", "space_group": "P6_3/m", "share_of_atoms": 0.421, "formation_energy_eV_per_atom": -2.461, "structure_is_from": "the Materials Project"}, {"formula": "InCl", "space_group": "P2_13", "share_of_atoms": 0.158, "formation_energy_eV_per_atom": -0.968, "structure_is_from": "the Materials Project"}], "energy_above_that_mixture_meV_per_atom": 54}, "notes_on_the_results": {"notes": ["Another state ties with parallel spins, which are shown by convention.", "The crystal's relaxation moved far from the starting structure.", "Through its 6 Cl, In1 shares edges with 2 In and 4 Np, and corners with 2 In (In–Cl–In 156°). Through its 5 Cl, In2 shares edges with 2 In and 2 Np, and corners with 1 In (In–Cl–In 156°) and 2 Np. Through its 3 Cl, In3 shares edges with 1 In and 2 Np. Through its 8 Cl, Np shares edges with 6 In and 2 Np, and corners with 2 In.", "The magnetic order is undecided, since the lowest states are too close to rank with confidence.", "The gap depends on the order: in r²SCAN+U and on the same k-points, another state, with opposed spins and no net moment, has a gap that is 0.13 eV wider.", "Occupations of the f shells' natural orbitals, out of 1 for each spin, with U = 1 eV on Np: Np, majority 1.00 × 2, 0.99 × 2, 0.04, 0.02 × 2 and minority 0.04, 0.02 × 3, 0.01 × 3. These 5f orbitals are found without spin–orbit coupling, which would mix them, so the real states are combinations of them.", "The electrons with a U may settle in several states, and this is the lowest that a search found in this cell.", "The band gap runs from the top of the valence bands at Γ in the minority spin to the bottom of the conduction bands at the zone-boundary point k = (0.5, 0.5, 0) in the other. The least direct gap within one spin lies at a point near k = (1, 0.26, 0). Here k is in the reciprocal axes of the conventional cell."]}, "run_times": {"relaxation_and_ground_state": ["The learned potential PET-OMat, first guess at the structure, which DFT may not use (19 atoms): 9 s on 4 vCPUs (AMD EPYC).", "r²SCAN+U single point, 27 runs (spin-polarised): from 32 s (19 atoms, 24 k-points) to 27 min (76 atoms, 8 k-points, light settings) on 16 vCPUs (Intel Xeon), summing to 84 min.", "r²SCAN+U single point, 2 runs (19 atoms, 12 k-points, spin-polarised, light settings): 56 s to 2.0 min each on 4 vCPUs (Intel Xeon).", "r²SCAN+U search for the lowest filling of the orbitals, 2 runs (19 atoms, 6 k-points, spin-polarised, light settings): 90 s to 12 min each on 4 vCPUs (Intel Xeon).", "r²SCAN+U relaxation, 6 runs (spin-polarised): from 2.5 min (19 atoms, 36 k-points, 2 steps) to 24 min (38 atoms, 40 k-points, 2 steps) on 16 vCPUs (Intel Xeon), summing to 60 min.", "r²SCAN+U single point with band energies, 3 runs (19 atoms, spin-polarised): from 43 s (24 k-points, bands at 19 k-points) to 2.8 min (80 k-points, bands at 95 k-points) on 16 vCPUs (Intel Xeon), summing to 5.6 min.", "r²SCAN+U+SOC single point with band energies (19 atoms, 24 k-points, bands at 19 k-points): 8.9 min on 16 vCPUs (Intel Xeon).", "Together these used 44 vCPU-hours."]}}